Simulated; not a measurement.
{"title": "A matched pair for the selective deposition of Ru: RuO₄, with Si(nBu)(OH)₃ as the inhibitor, on Ru(0001) and on SiO₂", "precursor": "RuO₄ [ruthenium tetroxide]", "inhibitor": "Si(nBu)(OH)₃ [butyltrihydroxysilane]", "co-reactant": "H₂ [hydrogen]", "series": ["Selective deposition: RuO₄ [ruthenium tetroxide], after each inhibitor, on two surfaces. The first is bare Ru(0001), and the second is amorphous SiO₂ with 4.1 OH per nm²"], "method": "Plane-wave PAW DFT, on periodic slabs. Learned potentials quenched any glass and proposed the poses and paths, and r²SCAN+rVV10 refined the lowest, so it gives the structures, bond lengths and charges. The other functionals' energies are single points on those structures, with hybrids only where the slab has a gap. A lower pose or path may exist, and only a few sorts of first reaction were searched. On a layer those were up to three sorts at what is left of the surface, and one attack on the inhibitor.", "known_errors": "Such calculations failed our test of whether they predict a measured selectivity. A kinetic rule, which we fixed beforehand, turned their energies into a call of growth on one surface, on the other, or with no selectivity. It was right for 22 of 50 published cases (44%), where always saying “no selectivity” is right for 25. Of the 25 selective cases it got 6 and had 3 backwards, and it called 9 of the other 25 selective. Where all the functionals agreed it was right for 19 of 38. On 24 further cases it got 11, as does that same guess. This tests the slabs, the energies and that rule together, and says nothing of any one energy's accuracy. The simpler comparisons of rates that are given here weren't tested themselves, and neither they nor the methods' agreement should be read as a forecast of whether or where a film grows. Each surface is one small, ideal patch, which is taken to stay as it is. A rate is that of the most reactive site that was found, however scarce, so a face with few such sites can seem as reactive as one with many. Steps, grain boundaries, dirt, later reactions, the precursor's decomposition in the gas and the growth of nuclei are left out, so a ratio of first steps' rates isn't a film's selectivity. This method's transition states missed our check against measurements: r²SCAN+rVV10 put 18 of 19, mostly of small molecules on silicon and metals, lower against the gas than experiments do, and was off by 0.38 eV on average (76% of their mean size, or 3.7 decades in a rate at 250 °C), and rev-vdW-DF2 by 0.30 eV (59%). A second check judged r²SCAN+rVV10's mean errors by pass marks that we fixed beforehand. Its measurements are mostly of small molecules, and its desorptions mostly of weakly bound ones, near 200 K. The 55 free-energy barriers to desorption from metals were 22% off, mostly too high, which passes, but is no better than guessing one value for all (rev-vdW-DF2 was 30% off, mostly too low, and misses). Without Au and Ag r²SCAN+rVV10's error is 32%, which would miss. The 31 on bare oxides and graphite were 18% off, which passes (rev-vdW-DF2 was 29% off, and misses). The 20 prefactors of desorption were 1.5 decades off, mostly too high, which only just passes, but is no better than guessing one value for all. The 16 free-energy barriers to a first reaction on metals were 26% off, mostly too low, which misses (rev-vdW-DF2 was 26% off, mostly too low, and misses). The 14 free-energy barriers to a layer's decomposition on metals were 51% off, mostly too high, which misses, and is no better than guessing one value for all (rev-vdW-DF2 was 50% off, and misses). The worst was four times too high, in a perfect layer that left its fragments no free site, and 3 more layers gave no value. The 10 chances that a precursor reacts at a collision were 4.2 decades off, too high in 8, which misses, and is no better than guessing one value for all (rev-vdW-DF2 was 4.0 decades off, too high in 8, and misses). About half of those references are our estimates from the dose that saturates a face, whereas the calculation is for its best site. The 12 chances that H₂ or CH₄ reacts at a collision with a metal were 1.6 decades off, too high in 12, which passes (rev-vdW-DF2 was 1.0 decades off, too high in 10, and passes). The 43 full layers' densities were 27% off, which misses. On metals the outcome was right for 42 of 43 molecules that react on heating, and 18 of 27 that leave whole, which misses. Another 5 of its slowest cases hadn't ended. No rate was checked for a precursor of Mo, Ru or Hf, on a native oxide, or for any precursor on a layer. The SiO₂ slab isn't in its lowest form. The values here count from the slab as it was prepared, unless they say otherwise.", "definitions": "Energies are electronic ones, in eV, with no zero-point term. A binding energy, a top and a reaction energy count from the surface and the molecule apart, and are negative where they lie lower. A reaction's top is its highest saddle, or what stands in for one, and its products may lie higher still. Its barrier is that top above the whole molecule's bound state, as it's given. No barrier was searched between that state and the gas or a path's start, so the desorption barrier is taken as the binding's size. A reaction's values are those of the site where its path was followed, and its product may lie lower at another. A table of the fastest reaction's rates takes each method's own fastest at each temperature. But on a layer each reaction's way in from the gas was followed too, and gives the top where it's the harder step. A layer's loss counts from the intact layer, with any co-reactant apart. It's that of one of the better-held molecules, so a weaker one may go sooner, and the last ones later. A method that has no value for it is given r²SCAN+rVV10's in the fates. Those and the uptakes are a freshly dosed layer's, before any co-reactant. A star marks what is bound to the surface, and ·H a molecule or ligand that has taken up a hydrogen.", "rates": {"about": "Rates are by transition-state theory, from each named method's energies on r²SCAN+rVV10's structures, with a value for each temperature. The spread is the range of the methods' logarithms. rev-vdW-DF2 and optB88-vdW are close kin, so their agreement shows little. Gases are ideal, with their translation, rigid rotation, symmetry number and spin. Calculated vibrations are r²SCAN+rVV10's harmonic ones, of the whole molecule and of the surface's light atoms that it engages. A small imaginary one counts as real, and any under 50 cm⁻¹ is raised to that. Vibrations from the clean face are r²SCAN+rVV10's harmonic ones for the same sort of state without the inhibitor, so they leave out any entropy that crowding takes. Estimated vibrations come from a rule of ours, which turns a gas's rigid motions into soft vibrations and is fitted to calculated ones, so their prefactors are only typical ones. On 919 calculated states, most of them outside that fit, it misses the free energy's thermal part by 12% on average (about 13-fold in a rate at 280 °C), and by far more with bulky ligands, so it's shifted to match a like calculated state where there is one. Every site is taken to cover 0.2 nm², to match the calculated one, to ignore its neighbours and to trap each molecule that strikes it while it's empty. Desorption follows from that by detailed balance. “At once” marks a constant over kT/h, about 10¹³ s⁻¹, where this theory fails and no spread is given. A reaction's rate is how fast an unreacted site is converted for good, if that were its only reaction. A product can fall back until its by-product leaves, or until a further step uses it up, which is assumed to take a second. Only the time that a site spends unreacted is counted, so a rate can exceed that step's. A layer's group that leaves as a molecule counts as lost only once it's in the gas. An H atom that splits off an arriving molecule on a metal is assumed not to return. The rate includes the wait for a molecule, so it can't exceed the collisions, and methods that all reach that limit may still differ on the barrier. Tunnelling, other conformers and a weakly bound molecule's free gliding are left out, so the spread isn't the whole error. These are single steps on an ideal face, and not rates of growth.", "celsius": [150, 250, 350], "pressures_Pa": {"precursor": 10, "inhibitor": 100, "co-reactant": 100}}, "surfaces": {"Ru(0001)": {"is": "bare Ru(0001)", "work_function_eV": {"r²SCAN+rVV10": 5.15}}, "SiO₂": {"is": "amorphous SiO₂ with 4.1 OH per nm²", "note": "This is one patch of 1.5 nm² of one glass, whose sites differ from each other and from other patches'. It has strained small rings, and hollows about 5 Å deep.", "slab's_band_edges_from_the_vacuum_eV": {"r²SCAN+rVV10": {"highest_filled": -8.15, "lowest_empty": -1.93}, "HSE06-D3(BJ)": {"highest_filled": -9.09, "lowest_empty": -1.75}}}}, "precursor_on_the_clean_surfaces": {"Ru(0001)": {"cell": "1.01 nm², 64 atoms before the gas, 3×3 k-points and 540 eV", "doubts": ["Some of these results are doubtful; see the notes after them."], "whole_molecule": {"held_by": "9 bonds between its O and the face's Ru and 1 bond between its Ru and the face's Ru", "shortest_distances_Å": {"its O to the face's Ru": 2.13, "its Ru to the face's Ru": 2.78}, "its_most_stretched_bond": "Ru–O, by 17%", "bader_charge_of_the_bound_molecule_e": -1.9, "binding_energy_eV": {"r²SCAN+rVV10": -4.76, "rev-vdW-DF2": -4.09, "optB88-vdW": -4.15, "spread": "0.67 eV (14%)"}, "vibrations": "calculated", "desorption": {"log10_prefactor_per_second_at_250_C": 16.8, "log10_rate_constant_per_second": {"r²SCAN+rVV10": [-39.2, -28.5, -21.2], "rev-vdW-DF2": [-31.1, -21.9, -15.7], "optB88-vdW": [-31.9, -22.5, -16.2], "spread": [8.1, 6.6, 5.5]}}}, "fastest_reaction_by_r²SCAN+rVV10_at_250_C": {"equation": "RuO₄ → RuO₃* + O*", "doubts": ["Some of these results are doubtful; see the notes after them."], "sort": "scission of its Ru–O bond", "lengths_at_its_top_Å": {"Ru–O, parting": 2.31}, "bader_charge_of_the_gas's_atoms_at_its_end_e": -2.4, "barrier_eV": "Its top lies below the bound state that is given.", "top_eV": {"r²SCAN+rVV10": -5.26, "rev-vdW-DF2": -4.54, "optB88-vdW": -4.56, "spread": "0.72 eV (14%)"}, "reaction_energy_eV": {"r²SCAN+rVV10": -5.64, "rev-vdW-DF2": -4.83, "optB88-vdW": -4.86, "spread": "0.81 eV (14%)"}, "vibrations": "calculated", "notes_on_the_results": {"doubts": ["One of its bonds parts where no saddle was located, so its saddle is that of another stage.", "Its reaction energy is that of a lower form of the product, to which no way was calculated."]}}, "log10_rate_of_the_fastest_reaction_per_site_per_second": {"r²SCAN+rVV10": [4.3, 4.3, 4.2], "rev-vdW-DF2": [4.3, 4.3, 4.2], "optB88-vdW": [4.3, 4.3, 4.2], "spread": [0.0, 0.0, 0.0]}, "notes_on_the_results": {"doubts": ["The search for poses also met a reacted state (RuO₄ → RuO₂* + O* + O*) at about -6.7 eV in r²SCAN+rVV10, below the bound molecule and every product on the surface that is given. No path to it is given, so the molecule may be held more firmly than these values and rates suggest.", "One of its paths starts from a minimum at about -5.3 eV in r²SCAN+rVV10, which lies below the bound molecule but wasn't counted as whole. A molecule that settles there is held more firmly, and may face higher barriers, than is given."]}}, "SiO₂": {"cell": "1.45 nm², 101 atoms before the gas, 1×1 k-points and 540 eV", "whole_molecule": {"held_by": "no bond or hydrogen bond, going by distances", "shortest_distances_Å": {"its Ru to the face's O": 3.24}, "bader_charge_of_the_bound_molecule_e": -0.02, "binding_energy_eV": {"r²SCAN+rVV10": -0.64, "rev-vdW-DF2": -0.49, "optB88-vdW": -0.7, "HSE06-D3(BJ)": -0.7, "ωB97M-V": -0.62, "spread": "0.21 eV (33%)"}, "vibrations": "calculated", "desorption": {"log10_prefactor_per_second_at_250_C": 15.2, "log10_rate_constant_per_second": {"r²SCAN+rVV10": [8.9, 10.1, 10.9], "rev-vdW-DF2": [10.6, 11.5, 12.1], "optB88-vdW": [8.2, 9.5, 10.4], "HSE06-D3(BJ)": [8.2, 9.6, 10.5], "ωB97M-V": [9.1, 10.3, 11.1], "spread": [2.4, 2.0, 1.7]}}}, "fastest_reaction_by_r²SCAN+rVV10_at_250_C": {"equation": "O–H* + RuO₄ → O–RuO₃(OH)*", "doubts": ["Some of these results are doubtful; see the notes after them."], "sort": "addition of the face's O–H to its oxo ligand", "lengths_at_its_top_Å": {"O–H, parting": 1.39, "H–O, forming": 1.07, "Ru–O, forming": 2.22}, "bader_charge_of_the_gas's_atoms_at_its_end_e": -0.1, "barrier_eV": {"r²SCAN+rVV10": 1.28, "rev-vdW-DF2": 1.2, "optB88-vdW": 1.24, "HSE06-D3(BJ)": 1.5, "ωB97M-V": 1.59, "spread": "0.39 eV (30%)"}, "top_eV": {"r²SCAN+rVV10": 0.64, "rev-vdW-DF2": 0.71, "optB88-vdW": 0.53, "HSE06-D3(BJ)": 0.81, "ωB97M-V": 0.97, "spread": "0.44 eV (69%)"}, "reaction_energy_eV": {"r²SCAN+rVV10": 0.51, "rev-vdW-DF2": 0.62, "optB88-vdW": 0.41, "HSE06-D3(BJ)": 0.64, "ωB97M-V": 0.67, "spread": "0.26 eV (51%)"}, "vibrations": "calculated", "log10_prefactor_per_second_at_250_C": 11.0, "notes_on_the_results": {"doubts": ["By r²SCAN+rVV10 at 250 °C its product mostly falls back, so its rate rests on the assumed further step, and would be higher if that is quicker."]}}, "log10_rate_of_the_fastest_reaction_per_site_per_second": {"r²SCAN+rVV10": [-19.1, -17.8, -16.9], "rev-vdW-DF2": [-20.4, -18.8, -17.7], "optB88-vdW": [-17.9, -16.8, -16.0], "HSE06-D3(BJ)": [-20.7, -19.1, -17.9], "ωB97M-V": [-21.1, -19.4, -18.2], "spread": [3.2, 2.6, 2.2]}}}, "inhibitor_on_the_clean_surfaces": {"Ru(0001)": {"cell": "1.01 nm², 64 atoms before the gas, 3×3 k-points and 540 eV", "whole_molecule": {"held_by": "2 bonds between its O and the face's Ru", "shortest_distances_Å": {"its O to the face's Ru": 2.26}, "bader_charge_of_the_bound_molecule_e": -0.01, "binding_energy_eV": {"r²SCAN+rVV10": -1.7, "rev-vdW-DF2": -1.33, "optB88-vdW": -1.43, "spread": "0.37 eV (22%)"}, "vibrations": "calculated", "desorption": {"log10_prefactor_per_second_at_250_C": 19.1, "log10_rate_constant_per_second": {"r²SCAN+rVV10": [-0.4, 3.4, 5.9], "rev-vdW-DF2": [4.0, 6.9, 8.8], "optB88-vdW": [2.8, 5.9, 8.0], "spread": [4.4, 3.5, 2.9]}}}, "fastest_reaction_by_r²SCAN+rVV10_at_250_C": {"equation": "Si(nBu)(OH)₃ → C₄H₁₁O₃Si* + H*, by O–H scission", "doubts": ["Some of these results are doubtful; see the notes after them."], "sort": "scission of its O–H bond", "lengths_at_its_top_Å": {"O–H, parting": 1.32}, "bader_charge_of_the_gas's_atoms_at_its_end_e": -0.88, "barrier_eV": {"r²SCAN+rVV10": 0.48, "rev-vdW-DF2": 0.47, "optB88-vdW": 0.53, "spread": "0.06 eV (13%)"}, "top_eV": {"r²SCAN+rVV10": -1.22, "rev-vdW-DF2": -0.86, "optB88-vdW": -0.9, "spread": "0.36 eV (30%)"}, "reaction_energy_eV": {"r²SCAN+rVV10": -2.53, "rev-vdW-DF2": -2.09, "optB88-vdW": -2.16, "spread": "0.44 eV (17%)"}, "vibrations": "calculated and estimated", "log10_prefactor_per_second_at_250_C": 12.8, "notes_on_the_results": {"doubts": ["Its reaction energy is that of a lower form of the product, to which no way was calculated."]}}, "log10_rate_of_the_fastest_reaction_per_site_per_second": {"r²SCAN+rVV10": [5.3, 5.3, 5.3], "rev-vdW-DF2": [5.3, 5.3, 5.3], "optB88-vdW": [5.3, 5.3, 5.3], "spread": [0.0, 0.0, 0.0]}, "other_reactions": [{"equation": "Si(nBu)(OH)₃ → Si(nBu)(OH)₂* + OH*", "r²SCAN+rVV10": {"reaction_energy_eV": -1.98}, "notes_on_the_results": {"doubts": ["At 250 °C its product mostly falls back."]}}, {"equation": "Si(nBu)(OH)₃ → C₄H₁₁O₃Si* + H*, by C–H scission", "doubts": ["Some of these results are doubtful; see the notes after them."], "r²SCAN+rVV10": {"top_eV": -1.24, "reaction_energy_eV": -2.15}, "notes_on_the_results": {"doubts": ["On its path the molecule comes near its periodic image, so the values include that contact.", "Its reaction energy is that of a lower form of the product, to which no way was calculated."]}}]}, "SiO₂": {"cell": "1.45 nm², 101 atoms before the gas, 1×1 k-points and 540 eV", "whole_molecule": {"held_by": "2 hydrogen bonds between its O and the face's H and 1 hydrogen bond between its H and the face's O", "shortest_distances_Å": {"its O to the face's H": 1.68, "its H to the face's O": 1.81}, "bader_charge_of_the_bound_molecule_e": 0.05, "binding_energy_eV": {"r²SCAN+rVV10": -1.39, "rev-vdW-DF2": -1.3, "optB88-vdW": -1.59, "HSE06-D3(BJ)": -1.47, "ωB97M-V": -1.37, "spread": "0.29 eV (21%)"}, "vibrations": "calculated", "desorption": {"log10_prefactor_per_second_at_250_C": 20.2, "log10_rate_constant_per_second": {"r²SCAN+rVV10": [4.9, 7.9, 9.8], "rev-vdW-DF2": [5.9, 8.6, 10.5], "optB88-vdW": [2.5, 5.9, 8.2], "HSE06-D3(BJ)": [3.9, 7.0, 9.1], "ωB97M-V": [5.1, 8.0, 10.0], "spread": [3.4, 2.7, 2.3]}}}, "fastest_reaction_by_r²SCAN+rVV10_at_250_C": {"equation": "Si(nBu)(OH)₃ → C₄H₁₁O₃Si* + H*, by O–H scission, opening one of the face's Si–O bonds", "doubts": ["Some of these results are doubtful; see the notes after them."], "sort": "scission of its O–H bond", "lengths_at_its_top_Å": {"O–H, parting": 1.17, "O–Si, parting": 1.9, "H–O, forming": 1.25, "O–Si, forming": 1.75}, "bader_charge_of_the_gas's_atoms_at_its_end_e": -0.15, "barrier_eV": {"r²SCAN+rVV10": 0.94, "rev-vdW-DF2": 1.02, "optB88-vdW": 1.07, "HSE06-D3(BJ)": 0.96, "ωB97M-V": 0.99, "spread": "0.13 eV (14%)"}, "top_eV": {"r²SCAN+rVV10": -0.44, "rev-vdW-DF2": -0.28, "optB88-vdW": -0.53, "HSE06-D3(BJ)": -0.51, "ωB97M-V": -0.38, "spread": "0.25 eV (57%)"}, "reaction_energy_eV": {"r²SCAN+rVV10": -1.78, "rev-vdW-DF2": -1.49, "optB88-vdW": -1.77, "HSE06-D3(BJ)": -1.81, "ωB97M-V": -1.77, "spread": "0.32 eV (18%)"}, "vibrations": "calculated", "log10_prefactor_per_second_at_250_C": 13.4, "notes_on_the_results": {"doubts": ["By r²SCAN+rVV10 at 250 °C its product mostly falls back, so its rate rests on the assumed further step, and would be higher if that is quicker.", "Its reaction energy is that of a lower form of the product, to which no way was calculated."]}}, "log10_rate_of_the_fastest_reaction_per_site_per_second": {"r²SCAN+rVV10": [3.1, 1.4, -1.2], "rev-vdW-DF2": [1.3, -1.5, -2.3], "optB88-vdW": [1.6, 1.2, -0.9], "HSE06-D3(BJ)": [3.0, 1.6, -1.1], "ωB97M-V": [2.5, 1.2, -1.4], "spread": [1.8, 3.1, 1.4]}, "other_reactions": [{"equation": "O–H* + Si(nBu)(OH)₃ → O–Si(nBu)(OH)₂* + H₂O", "r²SCAN+rVV10": {"reaction_energy_with_the_by_product_in_the_gas_eV": -0.87, "the_same_with_the_product_settled_to_a_lower_form_which_the_rates_do_not_use_eV": -1.05}}, {"equation": "OH* + Si(nBu)(OH)₃ → C₄H₁₁O₃Si* + H₂O", "r²SCAN+rVV10": {"top_eV": -0.06, "reaction_energy_with_the_by_product_in_the_gas_eV": -0.67}}]}}, "inhibitor_layers": {"Ru(0001)": {"form": "a layer of SiC₄H₁₁O₃ from Si(nBu)(OH)₃, held by O–Ru bonds (Si(nBu)(OH)₃ → SiC₄H₁₁O₃* + ½ H₂)", "molecules_in_the_cell": 8, "molecules_per_nm2": 5.1, "height_Å": 8.7, "bonds_to_the_face": {"O–Ru": {"for_each_molecule": 2.6, "mean_Å": 2.19}}, "share_of_the_face_hidden_from_above": 1.0, "widest_opening_from_above_Å": 0.2, "widest_opening_with_one_missing_Å": 1.7, "energy_of_adding_the_first_eV": {"r²SCAN+rVV10": -1.85, "rev-vdW-DF2": -1.52, "optB88-vdW": -1.66, "spread": "0.33 eV (18%)"}, "loss_by_heat": {"equation": "2 SiC₄H₁₁O₃* → SiC₄H₁₂O₃* + C₄H₉ + SiHO₃*", "doubts": ["Some of these results are doubtful; see the notes after them."], "top_eV": {"r²SCAN+rVV10": 2.64, "rev-vdW-DF2": 2.56, "optB88-vdW": 2.63, "spread": "0.08 eV (3%)"}, "vibrations": "calculated and estimated", "log10_rate_of_crossing_its_top_per_molecule_per_second": {"r²SCAN+rVV10": [-17.4, -11.4, -7.4], "rev-vdW-DF2": [-16.5, -10.7, -6.8], "optB88-vdW": [-17.3, -11.3, -7.3], "spread": [0.9, 0.7, 0.6]}, "notes_on_the_results": {"doubts": ["By r²SCAN+rVV10 at 250 °C its product mostly falls back, so its rate of crossing is an upper limit on its decomposing by this path.", "In 2 SiC₄H₁₁O₃* → SiC₄H₁₂O₃* + C₄H₉ + SiHO₃* nothing was followed to the gas. Its products lie where the path ended, which may be far above their lowest places. So the molecule may decompose nearly as fast as it crosses that top."]}}}, "SiO₂": {"form": "a layer of SiC₄H₁₁O₂ from Si(nBu)(OH)₃, held by Si–O bonds, in place of some of the face's H (Si(nBu)(OH)₃ + H* → SiC₄H₁₁O₂* + H₂O)", "molecules_in_the_cell": 4, "molecules_per_nm2": 2.8, "height_Å": 4.8, "bonds_to_the_face": {"Si–O": {"for_each_molecule": 1.0, "mean_Å": 1.65}}, "hydrogen_bonds": {"its O–H to the face's O": {"for_each_molecule": 0.5, "mean_Å": 2.04}}, "share_of_the_face_hidden_from_above": 0.89, "widest_opening_from_above_Å": 2.5, "widest_opening_with_one_missing_Å": 3.5, "face's_protons_left_in_the_cell": {"O–H": 2}, "energy_of_adding_the_first_eV": {"r²SCAN+rVV10": -1.05, "rev-vdW-DF2": -0.99, "optB88-vdW": -1.16, "HSE06-D3(BJ)": -1.14, "ωB97M-V": -1.03, "spread": "0.17 eV (16%)"}, "loss_by_heat": {"equation": "C₄H₁₁O₃Si* + H* → Si(nBu)(OH)₃", "doubts": ["Some of these results are doubtful; see the notes after them."], "top_eV": {"r²SCAN+rVV10": 1.84, "rev-vdW-DF2": 1.64, "optB88-vdW": 1.65, "HSE06-D3(BJ)": 1.88, "ωB97M-V": 1.78, "spread": "0.24 eV (13%)"}, "note": "In r²SCAN+rVV10 its top is crossed far faster than this, and the rate is set by the escape of what leaves.", "reaction_energy_with_the_by_product_adsorbed_eV": {"r²SCAN+rVV10": 1.65, "rev-vdW-DF2": 1.41, "optB88-vdW": 1.43, "HSE06-D3(BJ)": 1.68, "ωB97M-V": 1.61, "spread": "0.27 eV (16%)"}, "reaction_energy_with_the_by_product_in_the_gas_eV": {"r²SCAN+rVV10": 3.05, "rev-vdW-DF2": 2.75, "optB88-vdW": 3.1, "HSE06-D3(BJ)": 3.12, "ωB97M-V": 3.02, "spread": "0.37 eV (12%)"}, "vibrations": "calculated", "log10_rate_per_molecule_per_second": {"r²SCAN+rVV10": [-14.2, -7.5, -3.0], "rev-vdW-DF2": [-10.7, -4.7, -0.6], "optB88-vdW": [-14.8, -8.0, -3.4], "HSE06-D3(BJ)": [-15.1, -8.2, -3.6], "ωB97M-V": [-13.8, -7.2, -2.7], "spread": [4.4, 3.5, 3.0]}, "notes_on_the_results": {"doubts": ["A stretch of its way has no located saddle, and a higher one may lie there.", "One of its bonds parts where no saddle was located, so its saddle is that of another stage."]}}, "loss_by_H₂": {"equation": "C₄H₁₁O₂Si* + H₂ → C₄H₁₂O₂Si + H*", "top_eV": {"r²SCAN+rVV10": 2.55, "rev-vdW-DF2": 2.48, "optB88-vdW": 2.53, "HSE06-D3(BJ)": 2.54, "ωB97M-V": 2.65, "spread": "0.17 eV (7%)"}, "reaction_energy_with_the_by_product_in_the_gas_eV": {"r²SCAN+rVV10": 2.25, "rev-vdW-DF2": 2.11, "optB88-vdW": 2.45, "HSE06-D3(BJ)": 2.19, "ωB97M-V": 2.26, "spread": "0.34 eV (15%)"}, "vibrations": "calculated", "log10_rate_per_molecule_per_second": {"r²SCAN+rVV10": [-27.3, -21.4, -17.3], "rev-vdW-DF2": [-26.5, -20.7, -16.8], "optB88-vdW": [-27.1, -21.2, -17.2], "HSE06-D3(BJ)": [-27.1, -21.2, -17.2], "ωB97M-V": [-28.5, -22.3, -18.2], "spread": [2.0, 1.6, 1.4]}}}}, "precursor_on_a_full_layer": {"Ru(0001)": {"cell": "1.57 nm², with 252 atoms in the slab and its layer, 2×2 k-points and a cutoff of 540 eV", "doubts": ["Some of these results are doubtful; see the notes after them."], "whole_molecule": {"held_by": "the charge that it has traded with the surface, with no bond or hydrogen bond, going by distances", "shortest_distances_Å": {"its Ru to an inhibitor's H": 2.93}, "height_of_its_Ru_above_the_undisturbed_layer's_highest_heavy_atom_Å": 0.0, "bader_charge_of_the_bound_molecule_e": -0.53, "binding_energy_eV": {"r²SCAN+rVV10": -1.0, "rev-vdW-DF2": -0.75, "optB88-vdW": -0.94, "spread": "0.25 eV (25%)"}, "vibrations": "estimated", "desorption": {"log10_prefactor_per_second_at_250_C": 15.4, "log10_rate_constant_per_second": {"r²SCAN+rVV10": [4.8, 6.9, 8.2], "rev-vdW-DF2": [7.8, 9.2, 10.2], "optB88-vdW": [5.5, 7.4, 8.7], "spread": [3.0, 2.3, 2.0]}}}, "fastest_reaction_by_r²SCAN+rVV10_at_250_C": {"doubts": ["Some of these results are doubtful; see the notes after them."], "sort": "scission of its Ru–O bond", "lengths_at_its_top_Å": {"Ru–O, parting": 2.59}, "barrier_eV": "Its top lies below the bound state that is given.", "top_eV": {"r²SCAN+rVV10": -3.22, "rev-vdW-DF2": -2.36, "optB88-vdW": -2.36, "spread": "0.86 eV (27%)"}, "reaction_energy_eV": {"r²SCAN+rVV10": -4.48, "rev-vdW-DF2": -3.57, "optB88-vdW": -3.55, "spread": "0.93 eV (21%)"}, "vibrations": "from the clean face and estimated", "notes_on_the_results": {"doubts": ["A constrained structure stands in for its transition state, so its rate is rough.", "Its top is a structure with its bonds held at the far end of the learned potential's path, which was still rising there.", "Other bonds changed too, or an inhibitor was pushed up, and the energies include that."]}}, "log10_rate_of_the_fastest_reaction_per_site_per_second": {"r²SCAN+rVV10": [4.3, 4.3, 4.2], "rev-vdW-DF2": [4.3, 4.3, 4.2], "optB88-vdW": [4.3, 4.3, 4.2], "spread": [0.0, 0.0, 0.0]}, "other_reactions": [{"equation": "[C₄H₁₀O₃Si]H* + RuO₄ → [C₄H₁₀O₃Si]ORuO₂(OH)*, where the inhibitor's group is in square brackets", "r²SCAN+rVV10": {"reaction_energy_eV": -1.74}}], "notes_on_the_results": {"doubts": ["The bound precursor is partly or wholly an ion, with no bond to the face or the layer. Such ions repel, so this binding holds only for about one to a cell, and doesn't show that they would fill the sites. No hybrid checked that transfer of charge, which semilocal functionals tend to overstate."]}}, "SiO₂": {"cell": "1.45 nm², with 169 atoms in the slab and its layer, 1×1 k-points and a cutoff of 540 eV", "whole_molecule": {"held_by": "no bond or hydrogen bond, going by distances", "shortest_distances_Å": {"its O to the face's Si": 3.18}, "height_of_its_Ru_above_the_undisturbed_layer's_highest_heavy_atom_Å": -2.8, "bader_charge_of_the_bound_molecule_e": -0.06, "binding_energy_eV": {"r²SCAN+rVV10": -0.47, "rev-vdW-DF2": -0.32, "optB88-vdW": -0.51, "HSE06-D3(BJ)": -0.48, "spread": "0.19 eV (40%)"}, "vibrations": "estimated", "desorption": {"log10_prefactor_per_second_at_250_C": 15.4, "log10_rate_constant_per_second": {"r²SCAN+rVV10": [11.1, 11.9, 12.5], "rev-vdW-DF2": [12.9, "at once", "at once"], "optB88-vdW": [10.7, 11.6, 12.2], "HSE06-D3(BJ)": [11.0, 11.9, 12.4], "spread": [2.2, null, null]}}}, "fastest_reaction_by_r²SCAN+rVV10_at_250_C": {"equation": "[C₄H₁₀O₂Si]H* + RuO₄ → [C₄H₁₀O₂Si]ORuO₂(OH)*, where the inhibitor's group is in square brackets", "sort": "an attack at a C–H bond of the inhibitor's, whose carbon is bonded to C and Si", "lengths_at_its_top_Å": {"C–H, parting": 1.44, "H–O, forming": 1.15, "C–O, forming": 2.36}, "barrier_eV": {"r²SCAN+rVV10": 1.18, "rev-vdW-DF2": 1.1, "optB88-vdW": 1.15, "HSE06-D3(BJ)": 1.21, "spread": "0.11 eV (9%)"}, "top_eV": {"r²SCAN+rVV10": 0.7, "rev-vdW-DF2": 0.78, "optB88-vdW": 0.64, "HSE06-D3(BJ)": 0.73, "spread": "0.14 eV (20%)"}, "reaction_energy_eV": {"r²SCAN+rVV10": -0.85, "rev-vdW-DF2": -0.56, "optB88-vdW": -0.73, "HSE06-D3(BJ)": -1.53, "spread": "0.97 eV (114%)"}, "vibrations": "calculated and estimated", "log10_prefactor_per_second_at_250_C": 12.3}, "log10_rate_of_the_fastest_reaction_per_site_per_second": {"r²SCAN+rVV10": [-7.1, -5.6, -5.9], "rev-vdW-DF2": [-8.0, -7.5, -8.2], "optB88-vdW": [-6.4, -5.9, -6.8], "HSE06-D3(BJ)": [-7.4, -5.8, -4.7], "spread": [1.6, 1.9, 3.5]}, "other_reactions": [{"equation": "O–H* + RuO₄ → O–RuO₃(OH)*", "r²SCAN+rVV10": {"reaction_energy_eV": 0.77}, "notes_on_the_results": {"doubts": ["At 250 °C its product mostly falls back."]}}]}}, "precursor_on_a_layer_with_one_molecule_missing": {"Ru(0001)": {"cell": "1.57 nm², with 233 atoms in the slab and its layer, 2×2 k-points and a cutoff of 540 eV", "doubts": ["Some of these results are doubtful; see the notes after them."], "whole_molecule": {"held_by": "the charge that it has traded with the surface, with no bond or hydrogen bond, going by distances", "shortest_distances_Å": {"its Ru to an inhibitor's H": 2.87}, "height_of_its_Ru_above_the_undisturbed_layer's_highest_heavy_atom_Å": -0.1, "bader_charge_of_the_bound_molecule_e": -0.63, "binding_energy_eV": {"r²SCAN+rVV10": -1.28, "rev-vdW-DF2": -1.01, "optB88-vdW": -1.21, "spread": "0.27 eV (21%)"}, "vibrations": "estimated", "desorption": {"log10_prefactor_per_second_at_250_C": 15.4, "log10_rate_constant_per_second": {"r²SCAN+rVV10": [1.5, 4.2, 6.0], "rev-vdW-DF2": [4.7, 6.8, 8.1], "optB88-vdW": [2.3, 4.8, 6.5], "spread": [3.2, 2.6, 2.1]}}}, "fastest_reaction_by_r²SCAN+rVV10_at_250_C": {"doubts": ["Its top is a structure with the whole precursor held where its way in between the inhibitors was hardest in the learned potential.", "Some of these results are doubtful; see the notes after them."], "sort": "an attack at the inhibitor's own O–H", "barrier_eV": "Its top lies below the bound state that is given.", "reaction_energy_eV": {"r²SCAN+rVV10": -5.0, "rev-vdW-DF2": -3.92, "optB88-vdW": -4.04, "spread": "1.08 eV (22%)"}, "vibrations": "estimated", "notes_on_the_results": {"doubts": ["A constrained structure stands in for its transition state, so its rate is rough.", "The search met a form of the layer that lies 0.64 eV below the one that it was given, and its energies count from that.", "Other bonds changed too, or an inhibitor was pushed up, and the energies include that."]}}, "log10_rate_of_the_fastest_reaction_per_site_per_second": {"r²SCAN+rVV10": [4.3, 4.3, 4.2], "rev-vdW-DF2": [4.3, 4.3, 4.2], "optB88-vdW": [4.3, 4.3, 4.2], "spread": [0.0, 0.0, 0.0]}, "notes_on_the_results": {"doubts": ["The bound precursor is partly or wholly an ion, with no bond to the face or the layer. Such ions repel, so this binding holds only for about one to a cell, and doesn't show that they would fill the sites. No hybrid checked that transfer of charge, which semilocal functionals tend to overstate.", "The search met a form of the layer that lies 0.64 eV below the one that it was given, and its energies count from that."]}}, "SiO₂": {"cell": "1.45 nm², with 152 atoms in the slab and its layer, 1×1 k-points and a cutoff of 540 eV", "doubts": ["Some of these results are doubtful; see the notes after them."], "whole_molecule": {"held_by": "hydrogen bonding of its O to the face's H", "shortest_distances_Å": {"its O to the face's H": 1.98}, "height_of_its_Ru_above_the_undisturbed_layer's_highest_heavy_atom_Å": -2.6, "bader_charge_of_the_bound_molecule_e": -0.05, "binding_energy_eV": {"r²SCAN+rVV10": -0.74, "rev-vdW-DF2": -0.52, "optB88-vdW": -0.74, "HSE06-D3(BJ)": -0.67, "spread": "0.22 eV (30%)"}, "vibrations": "estimated", "desorption": {"log10_prefactor_per_second_at_250_C": 15.4, "log10_rate_constant_per_second": {"r²SCAN+rVV10": [7.9, 9.4, 10.3], "rev-vdW-DF2": [10.5, 11.5, 12.1], "optB88-vdW": [7.9, 9.4, 10.3], "HSE06-D3(BJ)": [8.8, 10.1, 10.9], "spread": [2.6, 2.1, 1.8]}}}, "fastest_reaction_by_r²SCAN+rVV10_at_250_C": {"equation": "[C₄H₁₀O₂Si]H* + RuO₄ → [C₄H₁₀O₂Si]ORuO₂(OH)*, where the inhibitor's group is in square brackets", "doubts": ["Some of these results are doubtful; see the notes after them."], "sort": "an attack at a C–H bond of the inhibitor's, whose carbon is bonded to C", "lengths_at_its_top_Å": {"C–H, parting": 1.45, "H–O, forming": 1.13, "C–O, forming": 2.49}, "barrier_eV": {"r²SCAN+rVV10": 1.2, "rev-vdW-DF2": 1.12, "optB88-vdW": 1.18, "HSE06-D3(BJ)": 1.09, "spread": "0.11 eV (9%)"}, "reaction_energy_eV": {"r²SCAN+rVV10": -1.53, "rev-vdW-DF2": -1.16, "optB88-vdW": -1.33, "HSE06-D3(BJ)": -2.24, "spread": "1.08 eV (71%)"}, "vibrations": "calculated and estimated", "log10_prefactor_per_second_at_250_C": 11.6, "notes_on_the_results": {"doubts": ["Its saddle wasn't followed down to the reactants and the products."]}}, "log10_rate_of_the_fastest_reaction_per_site_per_second": {"r²SCAN+rVV10": [-4.8, -3.9, -3.2], "rev-vdW-DF2": [-6.4, -5.2, -4.4], "optB88-vdW": [-4.5, -3.6, -3.0], "HSE06-D3(BJ)": [-4.3, -3.4, -2.8], "spread": [2.1, 1.8, 1.6]}, "other_reactions": [{"equation": "O–H* + RuO₄ → O–RuO₃(OH)*", "r²SCAN+rVV10": {"reaction_energy_eV": 0.25}, "notes_on_the_results": {"doubts": ["At 250 °C its product mostly falls back."]}}], "notes_on_the_results": {"doubts": ["D3's coefficients for Ru switch near these structures, by a step of about 0.10 eV for each such atom, so HSE06-D3(BJ)'s values are less sure."]}}}, "comparison": {"about": "These are calculated steps on ideal slabs, and no forecast of whether or where a film grows, even where the methods agree. A rule that we built on such steps called 22 of 50 published cases of selective deposition rightly (44%), where always saying “no selectivity” gets 25. What follows comes from the same states as the rates above. The precursor's uptake is how often an empty site gains it for at least a second. Where the bound molecule stays that long, every collision is assumed to count, less any that a calculated saddle before that state turns back. Otherwise it's the collisions times the chance of its likeliest reaction that leaves its central atom there. It has a range where a product can fall back or carry that atom off, or where the whole molecule, if it ignored its neighbours, would fill most sites but leaves within a second, as the further step that uses that state up takes a second or no time. Where r²SCAN+rVV10 has a by-product leave within that second, its calculated exit is the further step, and gives no range. By our own criterion the inhibitor stays where a lone molecule takes the layer's form within 100 s at 100 Pa, and then can't return to the gas within a second. A form that loses an H to a metal, or an acidic one to a bare metallic nitride's N or a metal's adsorbed O (whose hop to the metal is assumed), stays instead unless it's over 0.2 eV uphill in free energy, with that H adsorbed or gone as H₂ at 0.1 Pa, and always where we lack the H's energy. The layer is then taken to be complete, unless heat removes one of its molecules, or takes one over the top of a scission on a metal (other than a β hydrogen's), within a second, which may only thin it, and the precursor then has no rate. Nor has it where a form that wouldn't last crosses such a top, or loses one of two fragments other than H, sooner than it returns to the gas. Otherwise, where no form stays the surface is taken to be clean, though a few molecules may still break there, and where only another form does, whose layer wasn't calculated, the precursor has no rate. A layer is full by our own cut-off on what a further molecule gains, and a missing molecule's site is as it was before the inhibitor came. Further bonds, cross-links and reactions of a molecule's leftover ligands are left out, and only a few sorts of loss were searched. A form that has given off a by-product is assumed not to return, though on a hydroxylated oxide it might, by taking a neighbouring OH's proton.", "the_inhibitor's_fate": {"Ru(0001)": {"r²SCAN+rVV10": ["stays", "stays", "stays"], "rev-vdW-DF2": ["stays", "stays", "stays but may not fill its layer"], "optB88-vdW": ["stays", "stays", "stays"]}, "SiO₂": {"r²SCAN+rVV10": ["stays", "stays", "stays"], "rev-vdW-DF2": ["stays in another form", "reacts too slowly to stay", "reacts too slowly to stay"], "optB88-vdW": ["stays in another form", "stays", "stays"], "HSE06-D3(BJ)": ["stays in another form", "stays", "stays"], "ωB97M-V": ["stays in another form", "reacts too slowly to stay", "reacts too slowly to stay"]}}, "log10_of_the_precursor's_uptake_on_Ru(0001)_over_that_on_SiO₂": {"without the inhibitor": {"r²SCAN+rVV10": ["11.3 to 23.4", "10.0 to 22.0", "9.1 to 21.1"], "rev-vdW-DF2": ["12.2 to 24.7", "10.7 to 23.1", "9.6 to 21.9"], "optB88-vdW": ["10.1 to 22.2", "9.0 to 21.1", "8.2 to 20.3"], "spread": [2.5, 2.0, 1.6]}}, "at_250_C": {"the inhibitor": "By r²SCAN+rVV10, on Ru(0001) the inhibitor stays, and on SiO₂ it stays. On Ru(0001) each of its molecules keeps a reactive group on its Si, whose further reactions are left out. On Ru(0001) no rate is given for the layer's loss by H₂. On SiO₂ one more molecule would still lower the free energy, by about 0.3 eV, so a real layer may be denser, and may block better. On SiO₂ each of its molecules keeps a reactive group on its Si, whose further reactions are left out. By rev-vdW-DF2 and ωB97M-V, on SiO₂ it reacts too slowly to stay. The film's own surface is like Ru(0001), so in this model further doses of the inhibitor would fare on the film as they do there.", "without the inhibitor": "By r²SCAN+rVV10, on Ru(0001) the precursor binds by 4.8 eV and stays, and is assumed to be taken up at every collision, which is an upper limit, as any barrier on its way in is left out. On SiO₂ the precursor is taken up by reacting (O–H* + RuO₄ → O–RuO₃(OH)*), at under 10^-10 s⁻¹, or at about 10^-6 s⁻¹ if that product, which can fall back, is used up at once. Its calculated uptake is at least tenfold faster on Ru(0001) by all 3 methods."}}, "run_times": {"about": "Measured hours of all the calculations that this pair draws on, most of which other records share. A card is a GPU.", "programs": ["dft", "dft", "PET-MAD-S 1.6.0", "dft-python", "simple-dftd3 1.7"], "r²SCAN+rVV10": {"core_hours": 3406.82}, "rev-vdW-DF2": {"core_hours": 437.37}, "optB88-vdW": {"core_hours": 433.58}, "HSE06-D3(BJ)": {"core_hours": 77.71, "card_hours": 0.04}, "ωB97M-V": {"core_hours": 172.72, "card_hours": 0.07}, "searches, and other runs": {"core_hours": 1288.27, "card_hours": 0.31}}}